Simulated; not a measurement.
{"formula": "Rb2Pa2NpSe6", "space_group": "C2/m", "property": "electric field gradients and quadrupole couplings", "method": {"name": "r²SCAN+rVV10", "program": "dft", "known_error": "In our tests on 74 crystals, none a known magnet or with a U, 83 quadrupole couplings lay typically 10% from the measured ones, but small ones can be far off, and in four salts with nearly degenerate d orbitals Fe's Mössbauer splittings were mostly 1.6 to 3 times too large."}, "notes": ["The gradients are for atoms at rest. Vzz is the tensor's principal value of largest size. A coupling is the size of eQVzz/h, for the isotope's tabulated quadrupole moment Q (Stone, IAEA, INDC(NDS)-0833, 2021). A site's number counts its element's sites in the structure's order.", "Spin–orbit coupling is left out, which can move the gradients at and beside Pa and Np. In our tests it moved some heavy elements' by next to nothing, and Bi's in Bi₂Se₃ by over half.", "The gradients are those of the magnetic state, whose order, uneven filling of the orbitals or slight distortion can give a site a gradient or an asymmetry that the structure's symmetry forbids. Where it makes a site's atoms differ, the largest is given. An NQR line leaves out the hyperfine field of that order, which would split it.", "The remaining notes are on the crystal's structure and ground state.", "Few compounds of Pa have been made, so a missing competing phase is likelier than usual.", "A partly filled 5f shell has several states in r²SCAN, and a calculation can end in one that is up to 0.1 eV per atom above the lowest, with another gap and another ranking of the magnetic orders.", "The ground state's moments on protactinium and neptunium are the spins alone, without the orbital moments that spin–orbit coupling brings. The real moments on protactinium and neptunium, and their order, may be quite different, or they may vanish.", "r²SCAN puts the filled 5f levels of protactinium and neptunium too high and the empty ones too low, so the real gap may be much wider than r²SCAN's.", "The ground state's band edges weren't searched for again with spin–orbit coupling, so its gap with that may be too wide. The ground state's two gaps alone don't show whether spin–orbit coupling has inverted the bands.", "With spin–orbit coupling a gap in r²SCAN+rVV10 is usually too narrow, unless the bands are inverted, so it needn't be nearer the real one than the gap without.", "r²SCAN+rVV10 can choose the wrong magnetic order, or give one to a crystal that really has none."], "caution": "The crystal's structure or ground state is in some doubt; see the notes after the results.", "structure": {"cell": {"a": 7.38, "b": 12.67, "c": 8.395, "beta": 106.46}, "sites": [["Rb", "4g", 0, 0.1672, 0], ["Pa", "4h", 0, 0.3383, 0.5], ["Np", "2c", 0, 0, 0.5], ["Se", "4i", 0.2676, 0, 0.2978], ["Se", "8j", 0.2319, 0.1705, 0.6956]], "relaxed_in": "r²SCAN+rVV10", "starting_structure": "a calculated one from the Alexandria database"}, "values": {"sites": {"Rb": {"Vzz_1e21_V_per_m2": -4.08, "asymmetry": 0.02, "Vzz_axis": "at 43° to its shortest bond (to Se)", "isotope": "87Rb", "quadrupole_coupling_size_MHz": 13.2, "highest_NQR_line_MHz": 6.59}, "Pa": {"Vzz_1e21_V_per_m2": null}, "Np": {"Vzz_1e21_V_per_m2": null}, "Se1": {"Vzz_1e21_V_per_m2": 2.12, "asymmetry": 0.16}, "Se2": {"Vzz_1e21_V_per_m2": 1.47, "asymmetry": 0.42}}}, "ground_state": {"method": "r²SCAN+rVV10", "program": "dft", "energy_above_hull_meV_per_atom": 42, "magnetic_order": "antiferromagnetic", "kind_of_order_is_decided_in_this_method": false}, "notes_on_the_results": {"notes": ["In 10²¹ V/m², Vzz comes out as +12.9 (asymmetry 0.04) at Pa and +14.0 (asymmetry 0.19) at Np. That isn't given as a value, since the f shell may be partly filled, and this calculation can't be relied on for which of its orbitals are filled.", "The remaining notes are on the crystal's structure and ground state.", "The magnetic order is undecided, since the lowest states are too close to rank with confidence.", "The gap depends on the order: in r²SCAN+rVV10 and on the same k-points, another state, with a net moment of 1.0 μB per formula unit, has a gap that is 0.09 eV narrower."]}, "run_times": {"this_property": ["r²SCAN+rVV10 single point with electric field gradients (22 atoms, 50 k-points, spin-polarised): 6.2 min on 16 vCPUs (Intel Xeon)."]}}